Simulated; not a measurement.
{"formula": "BaSrCa2Pt", "space_group": "P4/mmm", "property": "optical response and colour of a metal", "method": {"name": "r²SCAN", "program": "dft", "known_error": "In our tests on 21 metals, its reflectance near 633 nm missed the measured one by 4 percentage points in the median, but by 19 to 28 in copper, TiN and AuAl₂, and in an earlier test by 38 in VN."}, "notes": ["The spectrum is that of independent particles, without local fields or spin–orbit coupling. The free electrons' damping isn't calculated, but taken as 0.1 eV. The transitions between bands are smeared by 0.1 eV, and their lifetimes, which would smooth peaks and dips, are left out.", "A reflectance is a flat surface's at normal incidence, and the colour is that of its mirror reflection in daylight. They and ε are means over polarisations. The film is free-standing and has that mean ε, and the sunlight is AM1.5G. The sphere is far smaller than the wavelength, and a value for a range is a mean over photon energy. The dip is the lowest clear local minimum from 390 to 750 nm, and its place is only rough.", "These are the figures of the magnetic order that is given, and can change much with that order. The plasma energy and colour can be far off if the moments are false.", "The lowest plasmon is taken as the first energy at which ε₁ rises through zero with an ε₂ under 2, or under 5 if that zero is sharp. The strongest peak of energy loss can lie far higher."], "caution": "The crystal's structure or ground state is in some doubt; see the notes after the results.", "structure": {"cell": {"a": 5.799, "c": 6.027}, "sites": [["Ba", "1a", 0, 0, 0], ["Sr", "1c", 0.5, 0.5, 0], ["Ca", "2e", 0, 0.5, 0.5], ["Pt", "1d", 0.5, 0.5, 0.5]], "relaxed_in": "r²SCAN", "starting_structure": "a calculated one from the Alexandria database"}, "values": {"unscreened_plasma_energy_of_free_electrons_eV": 2.72, "least_unscreened_plasma_energy_over_polarisations_eV": 2.62, "polarisation_of_plasmon_and_onset": "none, as they are those of the mean ε", "lowest_plasmon_eV": 6.98, "interband_onset_eV": null, "reflectance_percent": {"450 nm": 48, "550 nm": 43, "633 nm": 54, "650 nm": 54}, "permittivity_at_633_nm": {"ε1": -4.5, "ε2": 9.8}, "dip_in_reflectance": {"wavelength_nm": 530, "reflectance_percent": 42}, "interband_ε2": {"0.5 eV": 29, "0.75 eV": 24, "1 eV": 20, "1.25 eV": 19, "1.5 eV": 15, "2 eV": 9.1, "3 eV": 4.7, "5 eV": 2.6}, "plasmonic_quality_−ε1/ε2_at_633_nm": 0.46, "colour_CIELAB": {"L*": 74, "a*": 8, "b*": 1, "C*": 8}, "sunlight_absorbed_by_an_opaque_piece_percent": 48, "daylight_through_a_10_nm_film_percent": 47, "width_of_hyperbolic_range_eV": 0.0, "absorption_of_a_small_sphere_in_water_um2_per_um3": {"400 to 700 nm": 37, "700 to 1350 nm": 8.6}, "mean_interband_ε2_from_800_to_2500_nm": 21}, "ground_state": {"method": "r²SCAN", "program": "dft", "energy_above_hull_meV_per_atom": 60, "magnetic_order": "ferromagnetic"}, "notes_on_the_results": {"notes": ["The free electrons' plasma energy is 2.72 eV (2.8 across c and 2.6 along c). The mean ε₁ first rises through zero at 0.98 eV, but with an ε₂ of 20 that is too damped to count as a plasmon. The lowest zero that is sharp, or has little loss, is the plasmon at 6.98 eV. By axis, the lowest plasmons are: 7.02 eV (a zero at 4.51 eV is too damped) across c and 6.91 eV (a zero at 0.86 eV is too damped) along c.", "Up to 8 eV, the mean ε₂ of the transitions between bands has local peaks of 2.9 at 5.8 eV and 1.8 at 7.7 eV. It is already over 1 at 0.3 eV, the lowest energy that is looked at, so no onset is given. A clear window, in which it stays under 1 just above the plasmon, is looked for only where the plasmon lies under 5 eV.", "At 633 nm, depending on the polarisation, it reflects 53% across c and 55% along c, a contrast of 2 points.", "Between 0.5 and 5 eV, a small sphere of it in water absorbs with its most prominent peak at 3.91 eV, where its cross-section for each volume is 109 μm² per μm³ and ε is −2.1 + 2.9i for the polarisation that absorbs most. The sphere's plasmon needs ε₁ near −3.5 and a small ε₂.", "From 0.86 eV to 1.44 eV, ε₁ is negative for one polarisation and positive for another, and that is the widest of several such stretches. But to count as hyperbolic it has to be larger in size than ε₂ in both, and no such range is 0.05 eV wide. Within that stretch it comes nearest at 1.20 eV, where ε is −3.6 + 22i across c and 2.7 + 18i along c.", "The remaining notes are on the crystal's structure and ground state.", "DFT often gives a metal weak moments that the real one lacks, so this one's may not be real."]}, "run_times": {"this_property": ["r²SCAN single point with independent-particle optics (5 atoms, 432 k-points, 109 bands, k·p interpolation between the k-points, spin-polarised): 2.0 min on 4 vCPUs (AMD EPYC)."]}}